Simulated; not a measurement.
{"formula": "La2Au3GaAl4", "space_group": "P-4m2", "property": "Mössbauer parameters", "of": {"nucleus": "197Au"}, "method": {"name": "r²SCAN", "program": "dft", "known_error": "Those of linear gold(I) were 11 to 38% too small, and those of square-planar gold(III) up to 1.9 mm/s off, most of all where the measured one is near zero."}, "notes": ["Spin–orbit coupling is left out, which can move the gradients at and beside Au. In our tests it moved some heavy elements' by next to nothing, and Bi's in Bi₂Se₃ by over half.", "The line was fitted to shifts from −1.47 to +2.45 mm/s, so one outside that range may be further off."], "structure": {"cell": {"a": 4.414, "c": 10.6}, "sites": [["La", "2g", 0, 0.5, 0.247], ["Au", "1a", 0, 0, 0], ["Au", "2g", 0, 0.5, 0.6283], ["Ga", "1b", 0.5, 0.5, 0], ["Al", "1c", 0.5, 0.5, 0.5], ["Al", "1d", 0, 0, 0.5], ["Al", "2g", 0, 0.5, 0.866]], "relaxed_in": "r²SCAN", "starting_structure": "a calculated one from the Alexandria database"}, "values": {"sites": {"Au1": {"isomer_shift_mm_per_s": null, "quadrupole_splitting_mm_per_s": -2.44, "Vzz_1e21_V_per_m2": -23.0, "asymmetry": 0, "Vzz_axis": "along c"}, "Au2": {"isomer_shift_mm_per_s": null, "quadrupole_splitting_mm_per_s": 0.49, "Vzz_1e21_V_per_m2": 4.47, "asymmetry": 0.39, "Vzz_axis": "along c (towards a neighbouring Al)"}}}, "ground_state": {"method": "r²SCAN", "program": "dft", "energy_above_hull_meV_per_atom": 0, "magnetic_order": "none"}, "notes_on_the_results": {"notes": ["The parameters are for atoms at rest. Velocities are for the γ ray of 77.3 keV. The splitting has the sign of eQVzz, for the ground level's tabulated quadrupole moment Q of +547 mb (Stone, IAEA, INDC(NDS)-0833, 2021). A site's number counts its element's sites in the structure's order.", "At Au1 the isomer shift comes out as +4.24 mm/s.", "At Au2 the isomer shift comes out as +5.35 mm/s.", "By Löwdin's projections in the DFT code, Au1's d orbitals hold 9.55 electrons, and dxy + dx²−y² − (dxz + dyz)/2 − dz² is +0.01, with z along the axis of Vzz; Au2's d orbitals hold 9.52 electrons, and dxy + dx²−y² − (dxz + dyz)/2 − dz² is 0.00, with z along the axis of Vzz. These counts move charge from anions to cations, so they compare only between sites with like neighbours, and to about 0.03 electron. A positive imbalance makes Vzz more positive, but uneven p orbitals, which aren't counted, often outweigh it.", "The isomer shift is against a source in Pt, from the density at the nucleus by a straight line that is fitted to the measured shifts of 12 sites. It misses those by nearly a fifth of their range, so the shift isn't given as a value."]}, "run_times": {"this_property": ["r²SCAN single point with electric field gradients (10 atoms, 1,960 k-points): 3.4 min on 4 vCPUs (Intel Xeon).", "r²SCAN single point with electric field gradients on a coarser k-mesh as a check (10 atoms, 968 k-points): 85 s on 4 vCPUs (Intel Xeon).", "r²SCAN single point (10 atoms, 432 k-points): 32 s on 4 vCPUs (AMD EPYC).", "Together these used 21 vCPU-minutes."]}}